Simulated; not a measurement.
{"material": "amorphous Al₄₂Zr₂₆Si₂₅Ti₇ oxide", "family": "optical oxide films and glasses", "design": {"base": "Al", "second": "Si", "second_percent": 25, "third": "Ti", "third_percent": 7, "fourth": "Zr", "fourth_percent": 26}, "nominal_atomic_percent": {"Al": 15.05, "O": 64.16, "Si": 8.96, "Ti": 2.51, "Zr": 9.32}, "method": "One cell of this glass, which learned potentials quenched from the melt and DFT then relaxed. One cell's values scatter about the glass's. Springs kept the hot anions from pairing. So fast a quench leaves more disorder than a real glass has, and the composition may really crystallise or unmix. VASP then calculated the cells in r²SCAN+rVV10 at one k-point, without spin. A cell counts as relaxed if no force is over 0.15 eV/Å. A learned potential proposes how the ions follow a strain or a field, and directions in which it slides are pinned. That can leave one cell's modulus a fifth too high. The moduli are Voigt's averages, an upper bound. Neighbours are counted within 1.32 times the cation's usual distance to its three nearest anions, and their means are over the cations. The mean bond length averages each kind of bond's median. The formation energy is from the elements' crystals and molecules, whose runs had their own cutoff and k-meshes, with no correction. The electrons' responses are plain r²SCAN's. The spectrum is of independent electrons on a finer mesh, with the empty bands raised by HSE06's shift. Tauc's line is fitted where α is 30,000 to 200,000 per cm, and no gap is given where it ends well below the cells' lowest transitions. The index is at 633 nm, from ε∞ in a finite field, with that spectrum's dispersion.", "check_against_measurements": {"summary": "Against measurements on dense films and bulk glasses of oxides and oxynitrides, this method's mean error, and its root-mean-square error in a change, were: density 1% low and 5% (45 cases); Young's modulus 18% low and 21% (29 cases); index 1% high and 3% (34 cases); dielectric constant κ 3% low and 37% (76 cases); Tauc gap 13% low and 23% (31 cases, and 1 with no value). Over amorphous materials of all sorts, they were 1% high and 2% for 50 bond lengths, and 1% high and 13% for 53 coordination numbers. No formation energy or thermal conductivity was compared.", "properties": {"density": {"bar": "met", "least_change_taken_as_resolved": "12%"}, "Young's modulus": {"bar": "missed, with an error in a change of 21% (23% among films), against a bar of 11% and 64% for predicting no change", "least_change_taken_as_resolved": "26%"}, "refractive index": {"bar": "missed, with an error in a change of 4.1% among films, against a bar of 3.5% and 19% for predicting no change", "least_change_taken_as_resolved": "7%"}, "dielectric constant κ": {"bar": "missed, with an error in a change of 37% (45% among films), against a bar of 15% and 90% for predicting no change", "least_change_taken_as_resolved": "57%"}, "Tauc gap": {"bar": "missed, with an error in a change of 23%, against a bar of 9% and 39% for predicting no change", "least_change_taken_as_resolved": "26%"}, "mean bond length": {"bar": "missed, with an error in a change of 2.7% among films, against a bar of 2% and 22% for predicting no change", "least_change_taken_as_resolved": "4%"}, "mean coordination number": {"bar": "missed, with an error in a change of 13% (15% among films), against a bar of 10% and 69% for predicting no change", "least_change_taken_as_resolved": "17%"}}}, "atoms_in_the_cell": {"Al": 16, "O": 66, "Si": 9, "Ti": 2, "Zr": 10}, "density_g_per_cm3": 3.69, "youngs_modulus_gpa": 103.748, "mean_coordination": 5.027, "mean_bond_length_angstrom": 1.9, "formation_energy_ev_per_atom": -3.235, "bulk_modulus_gpa": 71.246, "shear_modulus_gpa": 41.258, "failures": [], "structure_from_the_learned_potential": {"cubic_cell_side_angstrom": 10.757, "positions_angstrom": {"Al": [[10.555, 1.854, 10.076], [0.664, 6.989, 4.325], [1.877, 6.597, 6.914], [0.965, 4.059, 5.752], [10.307, 1.478, 6.936], [9.379, 7.828, 10.64], [4.71, 1.496, 6.065], [1.638, 7.475, 9.61], [7.289, 0.707, 3.285], [7.607, 2.553, 0.426], [2.952, 2.04, 3.992], [0.439, 8.791, 1.646], [6.181, 10.484, 0.999], [8.682, 5.446, 1.299], [4.66, 7.136, 3.491], [4.755, 7.479, 8.574]], "O": [[5.391, 6.07, 9.766], [5.715, 10.66, 2.803], [5.847, 3.17, 3.169], [3.738, 8.682, 3.949], [10.713, 10.476, 1.553], [0.112, 0.986, 8.544], [2.475, 10.612, 9.068], [3.321, 7.815, 10.079], [8.531, 5.166, 7.404], [3.55, 1.374, 7.412], [8.268, 2.19, 3.669], [7.904, 3.857, 1.7], [10.318, 4.996, 1.45], [9.678, 6.817, 4.005], [0.381, 7.929, 10.661], [7.786, 7.357, 5.424], [6.164, 8.416, 9.427], [1.912, 10.221, 6.448], [3.296, 3.083, 2.565], [1.448, 5.744, 3.372], [1.441, 3.013, 4.332], [2.159, 4.853, 0.38], [7.054, 1.244, 1.464], [9.989, 3.725, 5.095], [2.216, 8.981, 1.426], [0.688, 8.618, 3.451], [5.893, 1.2, 7.452], [3.623, 6.523, 7.553], [4.999, 4.374, 1.016], [0.888, 2.718, 6.958], [6.788, 3.601, 9.948], [1.567, 8.221, 8.024], [7.385, 6.397, 2.066], [7.619, 4.693, 4.322], [5.179, 6.565, 5.229], [2.002, 0.68, 3.016], [8.559, 1.542, 6.841], [6.242, 6.874, 7.486], [9.512, 7.989, 1.631], [2.437, 4.941, 6.178], [4.172, 3.001, 5.303], [6.115, 8.194, 3.569], [7.057, 8.927, 1.145], [8.757, 9.009, 9.584], [6.615, 0.059, 9.9], [8.97, 1.987, 10.435], [8.307, 6.295, 10.427], [4.517, 9.971, 0.344], [4.08, 9.192, 7.932], [0.494, 3.42, 9.539], [3.822, 0.508, 4.782], [0.267, 5.844, 6.028], [1.317, 1.517, 0.261], [4.19, 1.937, 9.957], [6.522, 0.684, 5.187], [5.742, 9.038, 5.945], [7.52, 9.993, 7.553], [0.102, 2.29, 2.323], [5.467, 4.25, 7.817], [1.249, 5.93, 8.839], [4.315, 5.415, 3.304], [2.86, 3.883, 8.843], [4.496, 7.583, 1.604], [8.297, 10.063, 3.572], [10.578, 0.884, 5.228], [1.84, 7.715, 5.468]], "Si": [[2.466, 9.562, 7.798], [4.606, 4.046, 2.535], [0.943, 0.944, 1.751], [7.414, 3.546, 3.258], [6.29, 7.529, 5.987], [7.346, 9.543, 9.115], [7.259, 0.63, 6.728], [3.576, 8.67, 0.726], [1.592, 4.572, 9.651]], "Ti": [[5.235, 9.782, 4.324], [10.257, 2.207, 4.127]], "Zr": [[4.379, 4.937, 6.244], [7.121, 5.248, 8.665], [6.272, 7.202, 0.603], [4.663, 0.268, 9.024], [2.042, 1.908, 8.539], [2.054, 9.637, 4.532], [8.187, 8.161, 3.235], [1.238, 4.304, 2.163], [8.989, 5.594, 5.499], [4.696, 3.898, 9.89]]}}, "structure_relaxed_by_dft": {"cubic_cell_side_angstrom": 10.734, "positions_angstrom": {"Al": [[10.514, 1.834, 10.005], [0.674, 7.018, 4.315], [1.86, 6.586, 6.906], [0.965, 4.043, 5.735], [10.356, 1.39, 6.855], [9.355, 7.793, 10.64], [4.729, 1.495, 6.048], [1.629, 7.43, 9.603], [7.253, 0.71, 3.292], [7.591, 2.54, 0.421], [2.962, 2.061, 3.975], [0.427, 8.799, 1.642], [6.175, 10.451, 0.999], [8.666, 5.418, 1.319], [4.565, 7.125, 3.488], [4.732, 7.46, 8.585]], "O": [[5.37, 6.06, 9.756], [5.677, 10.645, 2.792], [5.847, 3.14, 3.169], [3.664, 8.691, 3.937], [10.676, 10.488, 1.523], [0.12, 0.944, 8.497], [2.491, 10.588, 9.091], [3.31, 7.793, 10.055], [8.543, 5.215, 7.415], [3.593, 1.346, 7.415], [8.272, 2.167, 3.664], [7.91, 3.827, 1.702], [10.31, 5.012, 1.507], [9.667, 6.829, 4.019], [0.38, 7.866, 10.672], [7.72, 7.326, 5.384], [6.172, 8.36, 9.436], [1.88, 10.243, 6.497], [3.31, 3.079, 2.529], [1.504, 5.812, 3.349], [1.453, 3.053, 4.278], [2.163, 4.837, 0.346], [7.039, 1.236, 1.467], [9.977, 3.7, 5.067], [2.191, 9.022, 1.39], [0.687, 8.641, 3.44], [5.934, 1.232, 7.453], [3.6, 6.5, 7.568], [5.052, 4.409, 1.023], [0.922, 2.664, 6.901], [6.792, 3.609, 9.937], [1.55, 8.209, 8.038], [7.375, 6.363, 2.095], [7.607, 4.674, 4.326], [5.088, 6.574, 5.231], [2.005, 0.713, 2.976], [8.611, 1.449, 6.729], [6.203, 6.864, 7.466], [9.477, 8.011, 1.647], [2.427, 4.931, 6.169], [4.158, 2.998, 5.291], [6.035, 8.167, 3.553], [7.018, 8.885, 1.18], [8.76, 8.958, 9.55], [6.631, 0.039, 9.888], [8.936, 1.943, 10.397], [8.291, 6.268, 10.439], [4.521, 9.945, 0.331], [4.08, 9.163, 7.932], [0.453, 3.408, 9.48], [3.777, 0.518, 4.777], [0.275, 5.822, 6.01], [1.32, 1.52, 0.199], [4.229, 1.929, 9.982], [6.464, 0.709, 5.176], [5.705, 9.046, 5.926], [7.491, 9.943, 7.531], [0.118, 2.321, 2.269], [5.46, 4.236, 7.833], [1.233, 5.903, 8.794], [4.31, 5.398, 3.292], [2.848, 3.837, 8.811], [4.435, 7.564, 1.608], [8.233, 10.033, 3.62], [10.66, 0.835, 5.134], [1.802, 7.752, 5.494]], "Si": [[2.464, 9.539, 7.82], [4.625, 4.037, 2.522], [0.957, 0.961, 1.701], [7.416, 3.523, 3.259], [6.23, 7.522, 5.965], [7.342, 9.494, 9.097], [7.258, 0.609, 6.7], [3.554, 8.669, 0.718], [1.573, 4.539, 9.6]], "Ti": [[5.182, 9.748, 4.293], [10.275, 2.198, 4.068]], "Zr": [[4.363, 4.928, 6.265], [7.119, 5.262, 8.667], [6.235, 7.153, 0.645], [4.683, 0.283, 9.011], [2.047, 1.867, 8.52], [1.991, 9.698, 4.559], [8.138, 8.134, 3.246], [1.279, 4.339, 2.172], [8.98, 5.591, 5.492], [4.685, 3.896, 9.876]]}}, "run_times": ["melt and quench on the learned potential PET-MAD-S 1.6 (with VASP's single points, to correct its pressure), 6 runs (98 to 103 atoms): 6,361 to 7,024 s each on 4 vCPUs (AMD EPYC).", "r²SCAN+rVV10 relaxation in VASP, 6 runs (98 to 103 atoms): 267 to 3,038 s each on 16 vCPUs (AMD EPYC).", "r²SCAN response to a field in VASP, 4 runs (98 to 103 atoms): 828 to 1,948 s each on 16 vCPUs (AMD EPYC, Intel Xeon).", "r²SCAN+rVV10 force constants in VASP, 4 runs (98 to 103 atoms): 411 to 2,367 s each on 16 vCPUs (AMD EPYC).", "r²SCAN+rVV10 elastic constants in VASP, 6 runs (98 to 103 atoms): 766 to 1,443 s each on 16 vCPUs (AMD EPYC).", "HSE06 levels in VASP, 4 runs (98 to 103 atoms): 190 to 411 s each on 16 vCPUs (AMD EPYC).", "r²SCAN optical spectrum in VASP, 4 runs (98 to 103 atoms): 601 to 1,019 s each on 16 vCPUs (AMD EPYC)."]}